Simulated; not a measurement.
{"material": "amorphous Sb₅₈Te₄₂", "family": "selector and phase-change alloys", "design": {"base": "Te", "second": "Sb", "second_percent": 58, "third": null, "third_percent": 0, "fourth": null, "fourth_percent": 0}, "nominal_atomic_percent": {"Sb": 58.0, "Te": 42.0}, "method": "One cell of this glass, which learned potentials quenched from the melt and DFT then relaxed. One cell's values scatter about the glass's. The melts were cooled under a load, which was chosen to bring six trial glasses near their measured densities. So fast a quench leaves more disorder than a real glass has, and the composition may really crystallise or unmix. VASP then calculated the cells in r²SCAN+rVV10 at one k-point, without spin. A cell counts as relaxed if no force is over 0.15 eV/Å. A learned potential proposes how the ions follow a strain or a field, and directions in which it slides are pinned. That can leave one cell's modulus a fifth too high. The moduli are Voigt's averages, an upper bound. Neighbours are counted within 0.4 Å of the sum of their covalent radii but not across four-membered rings, and their means are over the atoms. The mean bond length averages each kind of bond's median. The formation energy is from the elements' crystals and molecules, whose runs had their own cutoff and k-meshes, with no correction. The electrons' responses are plain r²SCAN's. The spectrum is of independent electrons on a finer mesh, with the empty bands raised by HSE06's shift. Tauc's line is fitted where α is 100,000 to 400,000 per cm. The index is at 1550 nm, from that spectrum alone. The index leaves out the defects' absorption, below the Tauc gap or under 0.25 eV in r²SCAN. A nearly gapless cell's index can be a fifth from the others'.", "check_against_measurements": {"summary": "Against measurements on chalcogenide films and glasses, this method's mean error, and its root-mean-square error in a change, were: density 3% low and 4% (32 cases, and 1 with no value); Young's modulus 14% low and 20% (32 cases); index 7% high and 11% (18 cases); dielectric constant κ 4% high and 24% (8 cases, and 2 with no value); Tauc gap 22% low and 29% (27 cases). Over amorphous materials of all sorts, they were 1% high and 2% for 50 bond lengths, and 1% high and 13% for 53 coordination numbers. Between like materials the Tauc gap did no better than predicting no change. There were too few cases to judge dielectric constant κ. No formation energy or thermal conductivity was compared.", "properties": {"density": {"bar": "met", "least_change_taken_as_resolved": "10%"}, "Young's modulus": {"bar": "missed, with an error in a change of 20%, against a bar of 13% and 44% for predicting no change", "least_change_taken_as_resolved": "22%"}, "refractive index": {"bar": "missed, with an error in a change of 11%, against a bar of 3.5% and 22% for predicting no change", "least_change_taken_as_resolved": "13%"}, "mean bond length": {"bar": "missed, with an error in a change of 2.7% among films, against a bar of 2% and 22% for predicting no change", "least_change_taken_as_resolved": "4%"}, "mean coordination number": {"bar": "missed, with an error in a change of 13% (15% among films), against a bar of 10% and 69% for predicting no change", "least_change_taken_as_resolved": "17%"}}, "failed": {"Tauc gap, between like materials": "an error in a change of 29%, against a bar of 9% and 24% for predicting no change"}}, "atoms_in_the_cell": {"Sb": 58, "Te": 42}, "density_g_per_cm3": 6.042, "youngs_modulus_gpa": 26.936, "mean_coordination": 2.82, "mean_bond_length_angstrom": 2.902, "formation_energy_ev_per_atom": 0.042, "bulk_modulus_gpa": 20.169, "shear_modulus_gpa": 10.543, "failures": [], "structure_from_the_learned_potential": {"cubic_cell_side_angstrom": 14.833, "positions_angstrom": {"Sb": [[1.009, 3.009, 13.523], [12.368, 14.778, 3.664], [13.138, 12.213, 2.516], [9.693, 7.872, 9.596], [13.843, 9.841, 14.798], [3.374, 6.743, 8.55], [1.818, 13.382, 3.013], [1.738, 10.268, 0.972], [0.763, 9.5, 3.613], [9.111, 7.335, 1.793], [5.34, 8.192, 1.496], [1.187, 5.333, 4.56], [4.566, 10.311, 10.265], [9.602, 2.947, 4.442], [8.593, 9.317, 11.896], [7.283, 14.654, 0.101], [13.574, 13.38, 14.186], [6.857, 14.338, 5.809], [10.709, 1.594, 0.129], [3.916, 7.419, 12.812], [2.312, 7.421, 0.455], [8.71, 12.359, 3.733], [6.648, 4.548, 1.974], [2.945, 7.574, 4.045], [6.52, 11.996, 1.745], [4.36, 1.199, 11.83], [12.769, 5.166, 3.904], [10.751, 8.793, 3.738], [7.924, 11.059, 7.868], [12.917, 4.811, 8.028], [8.378, 4.936, 10.69], [5.775, 3.1, 8.281], [1.599, 13.208, 13.718], [4.514, 0.889, 6.925], [11.392, 6.828, 5.895], [13.954, 9.01, 9.275], [10.834, 12.302, 9.943], [1.619, 0.169, 11.422], [9.847, 13.783, 13.712], [8.502, 2.596, 7.292], [12.708, 11.03, 5.11], [13.659, 13.032, 10.049], [3.829, 4.094, 2.058], [3.841, 3.493, 13.595], [14.772, 11.934, 6.908], [7.435, 8.232, 7.792], [7.398, 2.111, 11.315], [5.416, 12.096, 6.936], [4.557, 1.38, 1.217], [9.565, 5.152, 13.346], [14.338, 2.77, 9.637], [12.951, 5.806, 0.003], [0.767, 14.725, 7.029], [10.839, 11.034, 12.511], [3.282, 3.342, 4.838], [6.86, 6.879, 3.633], [0.818, 5.695, 7.338], [5.234, 14.011, 9.135]], "Te": [[2.675, 12.888, 9.785], [13.346, 1.031, 0.949], [14.819, 7.533, 13.409], [0.663, 0.787, 4.335], [4.405, 10.194, 13.059], [1.996, 8.566, 10.273], [1.852, 0.814, 0.705], [13.382, 7.953, 2.276], [9.725, 0.385, 2.604], [10.363, 3.452, 9.287], [8.212, 9.79, 4.876], [0.343, 4.355, 1.107], [8.446, 14.7, 8.15], [3.769, 8.709, 6.539], [11.01, 13.132, 5.879], [12.689, 2.888, 5.586], [10.535, 4.52, 2.057], [6.836, 2.466, 3.898], [5.915, 7.679, 10.112], [8.877, 5.468, 5.781], [10.516, 11.441, 1.609], [9.86, 0.58, 11.367], [4.524, 14.299, 3.343], [7.652, 9.651, 0.528], [13.025, 0.478, 8.05], [1.731, 2.834, 7.911], [12.035, 3.77, 12.846], [10.751, 7.716, 13.499], [5.168, 13.724, 13.31], [2.218, 11.603, 5.318], [12.893, 6.608, 10.426], [11.211, 9.957, 8.293], [3.651, 4.256, 10.819], [14.413, 8.25, 6.592], [14.818, 11.159, 12.182], [6.28, 6.293, 14.007], [7.508, 2.561, 14.089], [5.089, 5.01, 6.313], [7.273, 11.631, 10.618], [4.704, 10.481, 3.22], [0.896, 5.073, 11.157], [13.113, 0.244, 11.942]]}}, "structure_relaxed_by_dft": {"cubic_cell_side_angstrom": 15.057, "positions_angstrom": {"Sb": [[0.869, 2.907, 13.55], [12.504, 0.12, 3.559], [13.412, 12.573, 2.552], [9.926, 7.924, 9.694], [13.997, 9.958, 0.131], [3.325, 6.73, 8.647], [1.909, 13.705, 2.937], [1.717, 10.401, 0.977], [0.819, 9.677, 3.67], [9.308, 7.441, 1.943], [5.477, 8.476, 1.504], [1.371, 5.561, 4.58], [4.63, 10.246, 10.428], [9.711, 3.038, 4.628], [8.832, 9.367, 12.027], [7.109, 14.742, 0.17], [13.71, 13.686, 14.198], [7.071, 14.65, 5.894], [10.741, 1.215, 14.976], [3.818, 7.407, 13.093], [2.08, 7.527, 0.401], [9.136, 12.621, 3.898], [6.706, 4.724, 2.017], [3.074, 7.875, 4.225], [7.01, 12.187, 1.833], [4.487, 0.888, 11.981], [12.89, 5.369, 4.167], [10.91, 8.933, 3.891], [8.084, 11.231, 8.164], [13.089, 4.897, 8.227], [8.673, 5.132, 10.823], [6.032, 3.244, 8.444], [1.516, 13.328, 13.745], [4.79, 0.993, 7.125], [11.407, 7.0, 6.103], [14.231, 9.163, 9.269], [11.044, 12.477, 10.012], [1.729, 0.01, 11.4], [9.709, 13.614, 14.033], [8.824, 2.67, 7.584], [13.069, 11.322, 5.149], [13.826, 13.395, 10.172], [3.889, 4.223, 2.178], [3.758, 3.072, 13.717], [0.081, 12.195, 6.958], [7.596, 8.372, 7.979], [7.506, 2.215, 11.606], [5.688, 12.285, 6.954], [4.73, 1.444, 1.592], [9.813, 5.247, 13.474], [14.622, 2.843, 9.732], [13.17, 5.811, 15.042], [0.859, 14.992, 7.018], [11.041, 11.174, 12.58], [3.393, 3.569, 4.989], [6.951, 7.108, 3.632], [0.761, 5.776, 7.368], [5.419, 14.104, 9.202]], "Te": [[2.838, 12.978, 9.778], [13.427, 1.157, 0.836], [14.916, 7.72, 13.588], [0.476, 0.722, 4.301], [4.299, 10.184, 13.227], [1.951, 8.547, 10.437], [2.115, 0.743, 0.632], [13.649, 7.913, 2.307], [9.745, 0.453, 2.46], [10.657, 3.391, 9.72], [8.467, 10.05, 5.02], [0.433, 4.426, 0.856], [8.797, 14.921, 8.14], [3.472, 8.937, 6.818], [11.352, 13.396, 5.933], [12.84, 2.973, 5.752], [10.751, 4.754, 2.328], [6.936, 2.604, 3.98], [5.999, 7.645, 10.219], [8.976, 5.507, 5.936], [10.834, 11.707, 1.719], [9.092, 14.929, 11.529], [4.377, 14.769, 3.805], [7.792, 9.854, 0.447], [13.358, 0.588, 8.083], [1.774, 2.932, 8.03], [12.298, 3.934, 12.872], [10.91, 7.854, 13.653], [5.094, 13.692, 13.596], [2.301, 11.782, 5.266], [13.201, 6.806, 10.509], [11.454, 10.151, 8.42], [3.759, 4.294, 11.031], [14.477, 8.278, 6.592], [14.7, 11.437, 12.363], [6.201, 6.482, 14.383], [7.526, 2.618, 14.322], [5.262, 5.16, 6.442], [7.185, 11.661, 10.86], [4.928, 10.997, 3.178], [1.054, 5.058, 11.524], [13.103, 0.355, 12.031]]}}, "run_times": ["melt and quench on a learned NEP in LAMMPS, and an anneal on PET-MAD-S 1.6, 6 runs (100 atoms): 1,549 to 1,706 s each on 4 vCPUs (AMD EPYC).", "r²SCAN+rVV10 relaxation in VASP, 6 runs (100 atoms): 761 to 1,752 s each on 16 vCPUs (AMD EPYC).", "r²SCAN response to a field in VASP (100 atoms): 15,317 s on 16 vCPUs (AMD EPYC).", "r²SCAN+rVV10 force constants in VASP (100 atoms): 723 s on 16 vCPUs (AMD EPYC).", "r²SCAN+rVV10 elastic constants in VASP, 6 runs (100 atoms): 1,258 to 2,145 s each on 16 vCPUs (AMD EPYC).", "HSE06 levels in VASP, 4 runs (100 atoms): 147 to 256 s each on 16 vCPUs (AMD EPYC).", "r²SCAN optical spectrum in VASP, 4 runs (100 atoms): 473 to 1,103 s each on 16 vCPUs (AMD EPYC).", "r²SCAN response to a field in VASP, with no result, 3 runs: 87 to 118 s each on 16 vCPUs (AMD EPYC)."]}